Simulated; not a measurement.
{"formula": "Ti5TaC5", "space_group": "C2/m", "property": "surface energy and work function", "of": {"face": "(0 1 0)", "termination": "Ti5TaC5, with Ti5TaC5 at 2.17 Å beneath it as cut"}, "method": {"name": "r²SCAN on a slab", "program": "dft", "known_error": "In our r²SCAN tests, work functions were 0.2 eV too low on average and up to 0.7 (37 faces of 16 crystals), and five elements' mean surface energies within 21% of measurement; compounds' are untested."}, "notes": ["The surface stress is rough: in our test on one face of a metal, it went from 0.8 to 1.9 N/m with the mesh and the thickness.", "The cut breaks 28.1 Ti–Ti (2.97 to 3.16 Å), 14.1 Ti–C (2.18 Å), 14.1 Ti–Ta (3.07 to 3.11 Å) and 3.5 Ta–C (2.17 Å) bonds per nm², for the two new faces together.", "The slab is bare and stoichiometric. A learned potential (PET-OMat) chose its cut and starting positions, from which r²SCAN relaxed it. A reconstruction may have been missed, and no other thickness was tried.", "The values leave out spin–orbit coupling."], "structure": {"cell": {"a": 9.733, "b": 4.349, "c": 6.159, "beta": 108.47}, "sites": [["Ti", "2a", 0, 0, 0], ["Ti", "4i", 0.3218, 0, 0.1693], ["Ti", "4i", 0.3289, 0, 0.6536], ["Ta", "2c", 0, 0, 0.5], ["C", "2d", 0, 0.5, 0.5], ["C", "4i", 0.1675, 0, 0.3305], ["C", "4i", 0.1679, 0, 0.8382]], "relaxed_in": "r²SCAN", "starting_structure": "a calculated one from the Alexandria database", "slab": {"atoms": 55, "thickness_A": 10.9, "surface_cell": {"a": 6.16, "b": 9.73, "gamma": 108.4}}}, "values": {"surface_energy_J_per_m2": 1.78, "work_function_eV": 3.84, "tensile_surface_stress_averaged_over_directions_N_per_m": 3.2, "outer_atoms_move_out_from_slab_middle_A": {"Ti": {"least": -0.11, "greatest": 0.0}, "Ta": -0.13, "C": 0.05}}, "ground_state": {"method": "r²SCAN", "program": "dft", "energy_above_hull_meV_per_atom": 26, "magnetic_order": "none"}, "run_times": {"this_property": ["The learned potential PET-OMat, first guess at the structure, which DFT may not use (11 atoms): 13 s on 4 vCPUs (AMD EPYC).", "The learned potential PET-OMat, screening and relaxations of candidate slabs, 3 runs (at most 112 atoms): from 38 s (1 face) to 2.8 min (15 faces) on 16 vCPUs, summing to 4.3 min.", "r²SCAN relaxation in a fixed cell, 4 runs (cell with vacuum): from 36 s (33 atoms, 81 k-points, 5 steps) to 61 s (44 atoms, 36 k-points, 7 steps) on 16 vCPUs, summing to 3.4 min.", "r²SCAN single point, 3 runs: from 67 s (11 atoms, 1,620 k-points) to 3.0 min (11 atoms, 1,560 k-points) on 4 vCPUs, summing to 6.4 min.", "r²SCAN single point, 5 runs: from 14 s (11 atoms, 2,028 k-points) to 50 s (33 atoms, 104 k-points, cell with vacuum) on 16 vCPUs, summing to 2.9 min.", "Together these used 3.2 vCPU-hours.", "These runs were for 4 cuts of its faces together."]}}